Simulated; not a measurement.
{"formula": "Sc5CS5", "space_group": "C2/m", "property": "Bader charges", "method": {"name": "r²SCAN, with Bader's analysis of the density", "program": "our DFT code", "known_error": "In our tests on over 100 crystals, our DFT code's and VASP's mean charges of an element differed by 0.01 e in the median, and by about 0.3 e at most, in perchlorates, where our DFT code's match a calculation with all the electrons."}, "notes": ["Sites are numbered by element in the order of the structure's list, and are given only where an element's atoms differ by 0.05 e or more.", "A Bader charge is not an oxidation state: in a salt it's usually smaller, and in an alloy it also counts how the atoms share the space.", "Our own script averages the atoms' charges, and gives any maximum of the density on a bond between two like atoms of a non-metal or metalloid to those atoms.", "Electrons between the atoms, as in an electride, count as an atom's unless the density has a maximum there."], "values": {"mean_charges_e": {"Sc": 1.79, "C": -2.18, "S": -1.35}, "charges_of_unlike_sites_e": {"S1": -1.29, "S2": -1.37, "S3": -1.36}, "mean_basin_volumes_Å3": {"Sc": 10.1, "C": 19.8, "S": 25.8}}, "structure": {"cell": {"a": 11.468, "b": 5.114, "c": 7.176, "beta": 108.65}, "sites": [["Sc", "2a", 0, 0, 0], ["Sc", "4i", 0.3482, 0, 0.6912], ["Sc", "4i", 0.3513, 0, 0.1582], ["C", "2b", 0, 0.5, 0], ["S", "2d", 0, 0.5, 0.5], ["S", "4i", 0.1679, 0, 0.834], ["S", "4i", 0.1748, 0, 0.3309]], "relaxed_in": "r²SCAN", "starting_structure": "a calculated one from the Alexandria database"}, "ground_state": {"method": "r²SCAN", "program": "our DFT code", "energy_above_hull_meV_per_atom": 27, "magnetic_order": "none"}, "notes_on_the_results": {"notes": ["The remaining notes are on the crystal's structure and ground state.", "The ground state's Fermi level lies about 0.8 eV above a gap of about 0.6 eV, with 1 electron between them for every 11 atoms."]}, "run_times": {"this_property": ["Our DFT code, r²SCAN single point with Bader charges (11 atoms, 480 k-points): 12 s on 16 vCPUs (AMD EPYC)."]}}